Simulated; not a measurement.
{"formula": "Zn2SiO4", "space_group": "R-3", "property": "relaxed structure and ground state", "method": {"name": "r²SCAN", "program": "ABINIT 10.8.3", "in_general": "The crystal is relaxed with density functional theory in ABINIT, a plane-wave PAW code, using r²SCAN, a meta-GGA functional, with spin. DFT starts from a learned potential's guess (PET-MAD or PET-OMat) where that lies near the starting structure, and from the starting structure too where the guess goes far. A few collinear magnetic orders are tried wherever a moment survives, and the relaxation keeps the starting symmetry unless such an order lowers it. All this is at 0 K, for perfectly ordered crystals, without zero-point energy, spin–orbit coupling, a Hubbard U or long-range dispersion forces. ABINIT's PAW files are the JTH set, which was made with PBE.", "caveats": ["With this program's PAW files, the formation energies of some oxides, nitrides and fluorides lay 0.04 to 0.07 eV per atom from another program's in tests."]}, "values": {"volume_Å3_per_atom": 12.4, "density_g_per_cm3": 4.26, "formation_energy_eV_per_atom": -2.271, "band_gap_eV": 3.49, "least_direct_gap_eV": 3.49, "magnetic_order": "none"}, "structure": {"cell": {"a": 13.939, "c": 9.285}, "sites": [["Zn", "18f", 0.0168, 0.2093, 0.0844], ["Zn", "18f", 0.022, 0.2143, 0.4184], ["Si", "18f", 0.0152, 0.2111, 0.7504], ["O", "18f", 0.0036, 0.3216, 0.7489], ["O", "18f", 0.0765, 0.2054, 0.8961], ["O", "18f", 0.0815, 0.2075, 0.6072], ["O", "18f", 0.1052, 0.2159, 0.25]], "relaxed_in": "r²SCAN", "starting_structure": "a measured one from the Crystallography Open Database", "before_relaxation": {"space_group": "R-3", "cell": {"a": 13.948, "c": 9.315}, "sites": [["Zn", "18f", 0.0174, 0.2091, 0.0846], ["Zn", "18f", 0.0231, 0.215, 0.4186], ["Si", "18f", 0.0161, 0.2116, 0.7506], ["O", "18f", 0.0042, 0.322, 0.751], ["O", "18f", 0.0773, 0.2056, 0.8964], ["O", "18f", 0.0836, 0.2092, 0.6074], ["O", "18f", 0.106, 0.2164, 0.2505]]}}, "measured": ["Measured at an unlisted temperature: a = 13.948 Å and c = 9.315 Å (Klaska et al., Acta Crystallographica B, 1978; COD 9007627). The relaxed volume is 0.5% smaller. In the measured cell, the relaxed fractional coordinates put every atom within 0.03 Å of its measured place."], "notes_on_the_results": {"notes": ["Relaxed Zn₂SiO₄: space group R-3, 42 atoms in the primitive cell, 12.40 Å³ per atom, 4.26 g/cm³", "Neighbours: Zn1 and Zn2 have 4 O at 1.94 to 1.98 Å [ZnO₄ tetrahedron, angles 104 to 117°]. Si has 4 O (1 at 1.62 and 3 at 1.63 Å) [SiO₄ tetrahedron]. O1, O2, O3 and O4 have 1 Si at 1.62 to 1.63 Å and 2 Zn at 1.94 to 1.98 Å. The shortest Zn–Si distance is 3.08 Å and Zn–Zn 3.10 Å.", "Formation energy: −2.271 eV per atom, from hcp Zn (space group P6_3/mmc), Si (space group Fd-3m) and O₂ molecules.", "Magnetism: no moments survive from a start with parallel spins.", "Band gap (r²SCAN): 3.49 eV, direct, at Γ."]}, "run_times": {"this_calculation": ["The learned potential PET-MAD, first guess at the structure, which DFT may not use (42 atoms): 16 s on 4 vCPUs (AMD EPYC).", "ABINIT, r²SCAN single point, 2 runs (42 atoms): 25 min (54 k-points) and 27 min (3×3×3 k-mesh, spin-polarised, light settings) on 16 vCPUs (AMD EPYC).", "The learned potential PET-OMat, finite-difference Hessian to precondition DFT's relaxation (42 atoms): 13 s on 4 vCPUs (AMD EPYC).", "ABINIT, r²SCAN relaxation (42 atoms, 3×3×3 k-mesh, 2 steps): 60 min on 16 vCPUs (AMD EPYC).", "ABINIT, r²SCAN single point with band energies (42 atoms, 3×3×3 k-mesh, bands at 50 k-points): 2.3 h on 16 vCPUs (AMD EPYC).", "Together these used 67 vCPU-hours."]}}